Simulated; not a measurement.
{"formula": "LiHgO", "space_group": "C2/m", "property": "refractive index and optical absorption", "method": {"name": "r²SCAN+rVV10 by independent particles, moved to HSE06's gap, without excitons, local fields, phonons or spin–orbit coupling", "program": "dft", "known_error": "In our tests on 54 crystals with direct gaps over 1.2 eV, it missed the refractive index measured below the gap by 3% on average, while Abbe numbers were about a quarter too high, and absorption near the edge was often only half the measured."}, "notes": ["Local fields would lower the index and the absorption most for light polarised perpendicular to its layers. In our tests on four layered semiconductors, that index less the one within the layers was 0.2 to 0.6 too high, so a large birefringence may be half the real one, and a small one many times too small or of the wrong sign. If p, d or f levels of Hg form a band edge, spin–orbit coupling mixes them, which can shrink the spread between polarisations.", "The onsets share the error of HSE06's gap. In our tests on 150 semiconductors to which it gave 1 to 4 eV, HSE06 missed the measured gap by 0.3 eV on average, and was up to about 1 eV too narrow in ionic ones.", "Coordinates of k are in the reciprocal axes of the conventional cell.", "The remaining notes are on the crystal's structure and ground state.", "The gap in r²SCAN+rVV10 is typically 20 to 30% too narrow, by our tests."], "caution": "The crystal's structure or ground state is in some doubt; see the notes after the results.", "values": {"refractive_index_at_long_wavelengths": 2.52, "electronic_permittivity": 6.36, "refractive_index_at_589_nm": 2.8, "refractive_index_at_589_nm_by_polarisation": {"at 43° from c": 2.53, "along b": 2.8, "at 17° from a": 3.06}, "birefringence_at_long_wavelengths": 0.452, "birefringence_at_589_nm": 0.533, "abbe_number": null, "onset_of_direct_absorption_at_1_per_μm_eV": 2.62, "onset_above_band_gap_eV": 0.33, "onset_of_direct_absorption_at_10_per_μm_eV": 2.73, "direct_absorption_at_589_nm_per_μm": 0, "efficiency_of_an_ideal_solar_cell_0.5_μm_thick_by_direct_absorption_percent": 8.7}, "structure": {"cell": {"a": 11.035, "b": 3.31, "c": 5.183, "beta": 116.11}, "sites": [["Li", "4i", 0.1739, 0, 0.4981], ["Hg", "4i", 0.4076, 0, 0.0895], ["O", "4i", 0.2874, 0, 0.3061]], "relaxed_in": "r²SCAN+rVV10", "starting_structure": "a calculated one from the Open Quantum Materials Database"}, "ground_state": {"method": "r²SCAN+rVV10", "program": "dft", "energy_above_hull_meV_per_atom": 124, "magnetic_order": "none"}, "notes_on_the_results": {"notes": ["Every transition is moved up by 0.36 eV, which makes the least direct gap 2.62 eV, as in HSE06. The band gap in HSE06 is 2.28 eV, and without phonons nothing is absorbed between the two.", "The transition across r²SCAN+rVV10's least direct gap, at a point near k = (0, 0.51, 0), is allowed: its Kane energy 2|p|²/m is 1.81 eV, as a mean over polarisations.", "Some polarisation reaches 1 per μm at 2.62 eV, and at 2.92 eV all of them do, a spread of 0.30 eV. The first polarisation lies along b and the last at 19° from a, 90° apart.", "Up to 10 eV, the mean ε₂, smoothed by 0.1 eV, has peaks of 10 at 4.2 eV, 6.9 at 5.5 eV and 2.6 at 9.6 eV.", "The mean index rises by 0.4017 from 656 to 486 nm, for an Abbe number of 4.5, which doesn't count, since the crystal absorbs at or near those wavelengths.", "Sunlight (AM1.5G) offers 9.2 mA/cm² above the band gap of 2.28 eV, of which a film 500 nm thick on a mirror, with no reflection at its front, absorbs 4.8 by direct transitions. With only the radiative loss of a perfect absorber with that gap, a film's efficiency would be 8.7%. With so indirect a gap a real film also absorbs with a phonon's help, as silicon does, and could be far more efficient.", "The remaining notes are on the crystal's structure and ground state.", "The crystal's relaxation moved far from the starting structure."]}, "run_times": {"this_property": ["HSE06 single point with band energies (6 atoms, 135 k-points, bands at 8 k-points): 10 s on 16 vCPUs (Intel Xeon).", "r²SCAN+rVV10 single point with independent-particle optics (6 atoms, 192 k-points, 96-point k-mesh for the optics, 48 bands, k·p interpolation between the k-points): 21 s on 4 vCPUs (Intel Xeon).", "r²SCAN+rVV10 single point with independent-particle optics (6 atoms, 192 k-points, 1 k-point for the optics, 10 empty bands): 19 s on 4 vCPUs (Intel Xeon).", "Together these used 5.3 vCPU-minutes."]}}